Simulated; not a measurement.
{"formula": "KAuI2", "space_group": "R-3m", "property": "Bader charges", "method": {"name": "r²SCAN+rVV10, with Bader's analysis of the density", "program": "our DFT code", "known_error": "In our tests on over 100 crystals, our DFT code's and VASP's mean charges of an element differed by 0.01 e in the median, and by about 0.3 e at most, in perchlorates, where our DFT code's match a calculation with all the electrons."}, "notes": ["A Bader charge is not an oxidation state: in a salt it's usually smaller, and in an alloy it also counts how the atoms share the space.", "Our own script averages the atoms' charges, and gives any maximum of the density on a bond between two like atoms of a non-metal or metalloid to those atoms.", "The values leave out spin–orbit coupling.", "The remaining notes are on the crystal's structure and ground state.", "In our tests on compounds of Rh, Ir, Pd, Pt or Au with oxygen or a halogen, the gap in r²SCAN+rVV10 was typically 30 to 50% narrower than HSE06's, which may itself be too wide.", "With spin–orbit coupling a gap in r²SCAN+rVV10 is usually too narrow, so it needn't be nearer the real one than the gap without."], "values": {"mean_charges_e": {"K": 0.83, "Au": 0.01, "I": -0.42}, "mean_basin_volumes_Å3": {"K": 23.1, "Au": 37.9, "I": 54.4}}, "structure": {"cell": {"a": 5.335, "c": 25.043}, "sites": [["K", "3a", 0, 0, 0], ["Au", "3b", 0, 0, 0.5], ["I", "6c", 0, 0, 0.3982]], "relaxed_in": "r²SCAN+rVV10", "starting_structure": "a calculated one from the Alexandria database"}, "ground_state": {"method": "r²SCAN+rVV10", "program": "our DFT code", "energy_above_hull_meV_per_atom": 158, "magnetic_order": "none"}, "notes_on_the_results": {"notes": ["The basins leave out 18% of the cell, where the density is under 0.001 electrons per bohr³."]}, "run_times": {"this_property": ["Our DFT code, r²SCAN+rVV10 single point with Bader charges (4 atoms, 196 k-points): 8 s on 4 vCPUs (Intel Xeon)."]}}